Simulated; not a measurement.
{"formula": "CaLa3Rh4O12", "space_group": "Pm", "property": "electric field gradients and quadrupole couplings", "method": {"name": "r²SCAN", "program": "dft", "known_error": "In our tests on 74 crystals, none a known magnet or with a U, 83 quadrupole couplings lay typically 10% from the measured ones, but small ones can be far off, and in four salts with nearly degenerate d orbitals Fe's Mössbauer splittings were mostly 1.6 to 3 times too large."}, "notes": ["The gradients are for atoms at rest. Vzz is the tensor's principal value of largest size. A coupling is the size of eQVzz/h, for the isotope's tabulated quadrupole moment Q (Stone, IAEA, INDC(NDS)-0833, 2021). A site's number counts its element's sites in the structure's order.", "The gradients are those of the magnetic state, whose order, uneven filling of the orbitals or slight distortion can give a site a gradient or an asymmetry that the structure's symmetry forbids. Where it makes a site's atoms differ, the largest is given. An NQR line leaves out the hyperfine field of that order, which would split it.", "The remaining notes are on the crystal's structure and ground state.", "Without a U, r²SCAN can turn an insulating oxide or halide with moments into a metal.", "r²SCAN can give a metal moments that are too large, or that the real one lacks, and can choose the wrong order."], "caution": "Some of these results are doubtful; see the notes after them.", "structure": {"cell": {"a": 5.471, "b": 7.823, "c": 5.718, "beta": 89.96}, "sites": [["Ca", "1a", 0.0006, 0, -0.0016], ["La", "1a", 0.4655, 0, 0.5021], ["La", "1b", 0.495, 0.5, 0.6189], ["La", "1b", 0.967, 0.5, 0.1155], ["Rh", "2c", 0.4816, 0.245, 0.0611], ["Rh", "2c", 0.9814, 0.2457, 0.5613], ["O", "1a", 0.5884, 0, 0.0882], ["O", "1a", 0.888, 0, 0.603], ["O", "1b", 0.0697, 0.5, 0.5328], ["O", "1b", 0.3907, 0.5, 0.039], ["O", "2c", 0.1735, 0.1975, 0.2573], ["O", "2c", 0.2878, 0.205, 0.7601], ["O", "2c", 0.6776, 0.295, 0.3597], ["O", "2c", 0.7806, 0.3001, 0.8556]], "relaxed_in": "r²SCAN", "starting_structure": "a guess, made by putting other elements into another crystal's structure, and relaxing or resizing it with learned potentials"}, "values": {"sites": {"Ca": {"Vzz_1e21_V_per_m2": -2.92, "asymmetry": 0.06, "isotope": "43Ca", "quadrupole_coupling_size_MHz": 2.88, "highest_NQR_line_MHz": 0.618}, "La1": {"Vzz_1e21_V_per_m2": -8.37, "asymmetry": 0.65, "Vzz_axis": "at 43° to its shortest bond (to O)", "isotope": "139La", "quadrupole_coupling_size_MHz": 41.7, "highest_NQR_line_MHz": 8.54}, "La2": {"Vzz_1e21_V_per_m2": 6.96, "asymmetry": 0.98, "isotope": "139La", "quadrupole_coupling_size_MHz": 34.7, "highest_NQR_line_MHz": 6.66}, "La3": {"Vzz_1e21_V_per_m2": -11.2, "asymmetry": 0.62, "Vzz_axis": "at 59° to its shortest bond (to O)", "isotope": "139La", "quadrupole_coupling_size_MHz": 55.6, "highest_NQR_line_MHz": 11.4}, "Rh1": {"Vzz_1e21_V_per_m2": 2.39, "asymmetry": 0.61}, "Rh2": {"Vzz_1e21_V_per_m2": 2.44, "asymmetry": 0.27}, "O1": {"Vzz_1e21_V_per_m2": 11.2, "asymmetry": 0.36, "isotope": "17O", "quadrupole_coupling_size_MHz": 6.96, "highest_NQR_line_MHz": 2.04}, "O2": {"Vzz_1e21_V_per_m2": 11.6, "asymmetry": 0.37, "isotope": "17O", "quadrupole_coupling_size_MHz": 7.17, "highest_NQR_line_MHz": 2.1}, "O3": {"Vzz_1e21_V_per_m2": 10.7, "asymmetry": 0.15, "isotope": "17O", "quadrupole_coupling_size_MHz": 6.65, "highest_NQR_line_MHz": 1.99}, "O4": {"Vzz_1e21_V_per_m2": 10.7, "asymmetry": 0.14, "isotope": "17O", "quadrupole_coupling_size_MHz": 6.65, "highest_NQR_line_MHz": 1.99}, "O5": {"Vzz_1e21_V_per_m2": 12.1, "asymmetry": 0.21, "isotope": "17O", "quadrupole_coupling_size_MHz": 7.48, "highest_NQR_line_MHz": 2.22}, "O6": {"Vzz_1e21_V_per_m2": 12.0, "asymmetry": 0.2, "isotope": "17O", "quadrupole_coupling_size_MHz": 7.42, "highest_NQR_line_MHz": 2.21}, "O7": {"Vzz_1e21_V_per_m2": 11.4, "asymmetry": 0.15, "isotope": "17O", "quadrupole_coupling_size_MHz": 7.08, "highest_NQR_line_MHz": 2.11}, "O8": {"Vzz_1e21_V_per_m2": 11.7, "asymmetry": 0.23, "isotope": "17O", "quadrupole_coupling_size_MHz": 7.23, "highest_NQR_line_MHz": 2.15}}}, "ground_state": {"method": "r²SCAN", "program": "dft", "energy_above_hull_meV_per_atom": 5, "magnetic_order": "ferromagnetic", "kind_of_order_is_decided_in_this_method": false}, "notes_on_the_results": {"notes": ["At Ca, Rh1, Rh2, O1, O2, O3, O4, O5, O6, O7 and O8, a coarser mesh of k-points may change the gradient by up to a quarter, or by 0.04 × 10²¹ V/m² where it is small.", "Where the asymmetry is near 1, Vzz's sign and axis say little.", "The remaining notes are on the crystal's structure and ground state.", "The magnetic order is undecided, since the lowest states are too close to rank with confidence.", "The ground state's Fermi level lies about 0.3 eV below a gap of about 0.6 eV, with 1 hole between them for every 20 atoms."]}, "run_times": {"this_property": ["r²SCAN single point with electric field gradients, 2 runs (20 atoms, spin-polarised): 2.2 min (400 k-points) and 3.4 min (768 k-points) on 16 vCPUs (AMD EPYC)."]}}